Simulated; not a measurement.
{"formula": "KNaHfF6", "space_group": "P-31c", "property": "refractive index and optical absorption", "method": {"name": "r²SCAN by independent particles, moved to HSE06's gap, without excitons, local fields, phonons or spin–orbit coupling", "program": "dft", "known_error": "In our tests on 54 crystals with direct gaps over 1.2 eV, it missed the refractive index measured below the gap by 3% on average, while Abbe numbers were about a quarter too high, and absorption near the edge was often only half the measured."}, "notes": ["The onsets rest on HSE06's gap, which is too narrow in such halides, and leave out excitons, which lower a real edge and so take back part of that error. In our tests on five, that gap lay from 1.5 eV under the measured edge of absorption to 0.3 above it.", "The remaining notes are on the crystal's structure and ground state.", "The gap of a halide in r²SCAN is typically 25 to 35% too narrow, by our tests."], "structure": {"cell": {"a": 5.802, "c": 10.767}, "sites": [["K", "2b", 0, 0, 0], ["Na", "2c", "1/3", "2/3", 0.25], ["Hf", "2d", "2/3", "1/3", 0.25], ["F", "12i", 0.0369, 0.3898, 0.6464]], "relaxed_in": "r²SCAN", "starting_structure": "a calculated one from the Alexandria database"}, "values": {"refractive_index_at_long_wavelengths": 1.38, "electronic_permittivity": 1.92, "refractive_index_at_589_nm": 1.39, "refractive_index_at_589_nm_by_polarisation": {"across c": 1.39, "along c": 1.38}, "birefringence_at_long_wavelengths": 0.012, "birefringence_at_589_nm": 0.012, "abbe_number": 92, "onset_of_direct_absorption_at_1_per_μm_eV": 9.6, "onset_above_band_gap_eV": 0.19, "onset_of_direct_absorption_at_10_per_μm_eV": 10.15, "direct_absorption_at_589_nm_per_μm": 0, "efficiency_of_an_ideal_solar_cell_0.5_μm_thick_by_direct_absorption_percent": 0.0}, "ground_state": {"method": "r²SCAN", "program": "dft", "energy_above_hull_meV_per_atom": 32, "magnetic_order": "none"}, "notes_on_the_results": {"notes": ["Every transition is moved up by 1.34 eV, which makes the least direct gap 9.46 eV, as in HSE06. The band gap in HSE06 is 9.41 eV, and without phonons nothing is absorbed between the two.", "The transition across r²SCAN's least direct gap, at Γ, is weak: its Kane energy 2|p|²/m is 0.03 eV, as a mean over polarisations (0.04 across c and 0.00 along c). That is summed over the 2 transitions within about 0.03 eV of the lowest. The first transition at that point whose mean Kane energy is 1 eV or more lies 0.15 eV higher.", "Some polarisation reaches 1 per μm at 9.55 eV, and at 9.63 eV all of them do, a spread of 0.08 eV. By axis, it is first reached at 9.63 eV across c and 9.55 eV along c.", "Up to 16 eV, the mean ε₂, smoothed by 0.1 eV, has peaks of 5.9 at 10.6 eV, 1.9 at 11.1 eV and 2.0 at 15.0 eV."]}, "run_times": {"this_property": ["HSE06 single point with band energies (18 atoms, 32 k-points, bands at 1 k-point): 21 s on 16 vCPUs (AMD EPYC).", "r²SCAN single point with independent-particle optics (18 atoms, 75 k-points, 173 bands, k·p interpolation between the k-points): 1.9 min on 4 vCPUs (Intel Xeon).", "r²SCAN single point with independent-particle optics (18 atoms, 75 k-points, 1 k-point for the optics, 60 empty bands): 26 s on 4 vCPUs (Intel Xeon).", "Together these used 15 vCPU-minutes."]}}